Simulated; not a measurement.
{"formula": "Ca2NiPtO6", "space_group": "P2_1/c", "property": "lattice thermal conductivity", "of": {"temperature_K": 300}, "method": {"name": "the phonons' Boltzmann equation with three-phonon, four-phonon and isotope scattering but none by electrons or spins, and wave-like tunnelling between branches, on forces from r²SCAN+U", "program": "The DFT code, phono3py 4.13 and FourPhonon 1.3, with our own scripts for the force constants", "known_error": "In our test on six metals, against the lattice's part in published calculations that have the electrons' scattering, three came within 15% and three were about 2 to 4 times too high, and four carbides and nitrides that we checked for their high values were 4 to 9 times too high."}, "notes": ["Ni and Pt are ordered here on sites with like surroundings, over which a real sample may mix them at random. The conductivity is the ordered model's. Scattering by disorder is left out, so the disordered alloy's may be several times lower, above all where it mixes unlike masses.", "The conductivity is a mean over directions, for the perfect lattice as it is at 0 K, whether or not that survives to this temperature.", "The force constants were fitted to the forces in 70 randomly displaced supercells, without the long-range forces of Born charges, which need a gap.", "The forces are those of the ferrimagnetic state that was calculated, at 0 K. Heat that the spins carry is left out, and so is their scattering of phonons. That scattering would lower the lattice's part, above all where the spins are disordered.", "The strongest bonds set the cubic forces' share, which says little of a loosely held atom.", "The carriers' medians are weighted by the heat that each mode carries, and that of the free path needn't be the product of the other two. These medians follow whichever modes still carry the heat, so more scattering can raise them.", "Branches are counted from the lowest at each wavevector.", "The phonons' mesh has 315 wavevectors, and a listed mode's share of the heat is that of all its equivalent wavevectors together. The modes nearest Γ also stand for the longer waves that the mesh misses, so their shares, and those of the lowest frequencies, depend on the mesh.", "Tunnelling between branches is in the conductivity, and is left out of the shares of the heat and of the medians.", "An element's sites are numbered in the order in which the structure lists them.", "The heat capacity and the diffusivity too are the vibrations' alone.", "The supercells' electrons are smeared by 0.2 eV, which weakens any anomaly that comes from the Fermi surface.", "Wavevectors q are in the reciprocal axes of the conventional cell.", "The values leave out spin–orbit coupling.", "The remaining notes are on the crystal's structure and ground state.", "The magnetic orders were compared without spin–orbit coupling, which is strong on Pt, and can change which is lowest.", "r²SCAN+U can choose the wrong magnetic order, or give one to a crystal that really has none."], "caution": "Some of these results are doubtful; see the notes after them.", "structure": {"cell": {"a": 5.353, "b": 5.567, "c": 9.282, "beta": 124.97}, "sites": [["Ca", "4e", 0.2321, 0.0638, 0.7483], ["Ni", "2a", 0, 0, 0], ["Pt", "2d", 0.5, 0, 0.5], ["O", "4e", 0.1517, 0.1945, 0.4509], ["O", "4e", 0.2591, 0.7061, 0.4481], ["O", "4e", 0.3524, 0.0299, 0.2526]], "relaxed_in": "r²SCAN+U (U = 2.4 eV on Ni)", "starting_structure": "a calculated one from the Alexandria database"}, "values": {"conductivity_W_per_m_K": 4.0, "conductivity_by_axis_W_per_m_K": {"a": 3.6, "b": 3.9, "c": 4.0}, "principal_conductivities_W_per_m_K": [3.5, 3.9, 4.5], "isotopically_pure_conductivity_W_per_m_K": 4.0, "conductivity_in_100_nm_grains_W_per_m_K": 3.0, "conductivity_by_axis_within_one_100_nm_grain_W_per_m_K": {"a": 2.7, "b": 3.1, "c": 3.0}, "frequency_below_which_heat_is_carried_in_100_nm_grains_cm-1": {"50%": 75, "90%": 209}, "percent_of_heat_by_the_lowest_three_branches_in_100_nm_grains": 60, "lattice_thermal_diffusivity_mm2_per_s": 1.3, "isochoric_heat_capacity_MJ_per_m3_K": 2.94, "heat_carriers": {"median_free_path_nm": 24, "median_speed_km_per_s": 2.9, "median_lifetime_ps": 7.1, "percent_of_heat_capacity_that_carries_half_the_heat": 0.72}, "frequency_below_which_heat_is_carried_cm-1": {"50%": 65, "90%": 187}, "percent_of_heat_by_frequency_cm-1": {"0 to 50": 34, "50 to 100": 40, "100 to 150": 11, "150 to 200": 7, "200 to 250": 3, "250 to 300": 1, "over 300": 4}, "percent_of_heat_by_branch": {"1": 20, "2": 22, "3": 28, "4": 5, "5": 4, "6": 3, "7 to 60": 19}, "modes_that_carry_the_most_heat": [{"branch": 3, "at": "q = (1/9, 0, 0)", "equivalent_wavevectors": 2, "frequency_cm-1": 49, "speed_km_per_s": 5.6, "lifetime_ps": 22, "percent_of_heat": 4.0}, {"branch": 3, "at": "q = (1/9, 0, −1/5)", "equivalent_wavevectors": 2, "frequency_cm-1": 46, "speed_km_per_s": 5.5, "lifetime_ps": 21, "percent_of_heat": 3.5}, {"branch": 3, "at": "q = (0, 1/7, 0)", "equivalent_wavevectors": 2, "frequency_cm-1": 49, "speed_km_per_s": 5.6, "lifetime_ps": 16, "percent_of_heat": 3.2}, {"branch": 3, "at": "q = (0, 1/7, 1/5)", "equivalent_wavevectors": 4, "frequency_cm-1": 74, "speed_km_per_s": 5.5, "lifetime_ps": 10, "percent_of_heat": 3.2}, {"branch": 3, "at": "q = (1/9, 1/7, 0)", "equivalent_wavevectors": 4, "frequency_cm-1": 69, "speed_km_per_s": 5.4, "lifetime_ps": 9.0, "percent_of_heat": 2.7}, {"branch": 3, "at": "q = (0, 0, 1/5)", "equivalent_wavevectors": 2, "frequency_cm-1": 51, "speed_km_per_s": 5.6, "lifetime_ps": 15, "percent_of_heat": 2.7}, {"branch": 3, "at": "q = (1/9, 1/7, −1/5)", "equivalent_wavevectors": 4, "frequency_cm-1": 65, "speed_km_per_s": 5.1, "lifetime_ps": 7.5, "percent_of_heat": 2.0}, {"branch": 2, "at": "q = (0, 1/7, 0)", "equivalent_wavevectors": 2, "frequency_cm-1": 31, "speed_km_per_s": 3.5, "lifetime_ps": 23, "percent_of_heat": 1.9}], "heat_capacity_weighted_anharmonic_linewidth_percent_of_frequency": 2.6, "cubic_forces_at_classical_thermal_displacements_percent_of_harmonic": 19, "four_phonon_percent_of_heat_carrying_phonons_scattering": 8, "tunnelling_percent_of_conductivity": 11}, "ground_state": {"method": "r²SCAN+U", "program": "dft", "energy_above_hull_meV_per_atom": 59, "magnetic_order": "ferrimagnetic"}, "notes_on_the_results": {"notes": ["The direction of the lowest principal value lies 13° from a.", "In r²SCAN+U the crystal has no gap, or one of under 0.1 eV. Heat that electrons carry, which is most of a good metal's, is left out, and so is their scattering of phonons. In our test, InAs, InSb and black phosphorus, whose calculated gaps are under 0.1 eV, came within 13% of their measured conductivities. Cu, TiC and θ-TaN came within 15% of the lattice's part in published calculations that have that scattering, but W was 4 times as high. Al was about 2 to 3.5 times as high as published even without it. TiN, HfN, TaC and NbC, which were checked for their high values, were 4 to 9 times as high as published lattice parts.", "The conductivity would be 9% higher without four-phonon scattering, and unchanged in the relaxation-time approximation.", "Our own correction for the longest sound waves, which phono3py's mesh samples poorly, gives 15% of the conductivity.", "The grains' walls are taken to scatter every phonon. The conductivity in grains includes 0.44 W/(m K) of tunnelling, which was calculated again with the walls' scattering added to the modes' widths. The values by axis within one grain include tunnelling.", "Tunnelling isn't calculated again for the mean values without four-phonon scattering and with one isotope of each element, but is held at 0.44 W/(m K).", "By the fitted force constants, the lowest optical mode at Γ is 89 cm⁻¹, moving the atoms mostly along a, with 59% of its kinetic energy on Pt, 21% on O (11% on O1) and 17% on Ca; and the lowest mode of the waves that double the cell, at q = (0, 0, 1/2), is 63 cm⁻¹, moving the atoms mostly along a, with 51% of its kinetic energy on Pt, 21% on O, 17% on Ca and 11% on Ni. A mode can be low because its atoms are heavy, so these shares needn't show which atom is held most loosely.", "A separate calculation of its harmonic spectrum, by frozen waves, found no imaginary mode at its own wavevectors.", "The remaining notes are on the crystal's structure and ground state.", "The crystal comes out as a metal with its U, which suits insulators: a U favours moments, and an order of charges or orbitals that would open a gap can be missed.", "Spin–orbit coupling takes the ground state's density of states at the Fermi level from 0.42 to 0.33 per eV per atom."]}, "run_times": {"this_property": ["Drawing of randomly displaced supercells: 2 s on 4 vCPUs (AMD EPYC).", "r²SCAN+U single point, 74 runs (spin-polarised): from 64 s (60 atoms, 30 k-points) to 7.4 min (100 atoms, 48 k-points) on 16 vCPUs (AMD EPYC), summing to 3.1 h.", "phono3py and FourPhonon, phonon Boltzmann transport with three-phonon scattering and randomly sampled four-phonon processes, after a fit of force constants to given forces (20 atoms, 315 three-phonon q-points): 5.7 min on 16 vCPUs (AMD EPYC).", "Together these used 51 vCPU-hours."]}}